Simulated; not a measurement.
{"formula": "KAl2(PO4)2(OH)·4H2O", "space_group": "Pba2", "property": "band gap", "method": {"name": "HSE06, without phonons or spin–orbit coupling, but for the values that name the coupling", "program": "dft"}, "structure": {"cell": {"a": 9.239, "b": 9.784, "c": 5.455}, "sites": [["K", "2a", 0, 0, -0.0121], ["Al", "4c", 0.143, 0.3916, 0.0412], ["H", "2b", 0, 0.5, 0.3631], ["H", "4c", 0.0153, 0.7354, 0.3512], ["H", "4c", 0.1501, 0.2217, 0.3891], ["H", "4c", 0.2091, 0.8759, 0.4342], ["H", "4c", 0.2381, 0.5325, 0.4114], ["P", "4c", 0.1466, 0.6744, 0.7867], ["O", "2b", 0, 0.5, 0.1868], ["O", "4c", 0.0195, 0.3294, 0.8025], ["O", "4c", 0.0753, 0.2425, 0.2644], ["O", "4c", 0.1854, 0.7045, 0.5169], ["O", "4c", 0.2141, 0.5361, 0.8564], ["O", "4c", 0.202, 0.7867, 0.9573], ["O", "4c", 0.2288, 0.9519, 0.3199]], "relaxed_in": "r²SCAN+rVV10", "starting_structure": "a calculated one from the Materials Project"}, "values": {"band_gap_eV": 6.92, "gap_type": "direct", "valence_top_at": "Γ", "conduction_bottom_at": "Γ", "least_direct_gap_eV": 6.92, "band_gap_with_spin_orbit_eV": 6.92}, "ground_state": {"method": "r²SCAN+rVV10", "program": "dft", "energy_above_hull_meV_per_atom": 0, "band_gap_eV": 5.62, "magnetic_order": "none"}, "notes_on_the_results": {"notes": ["Spin–orbit coupling doesn't change the gap in r²SCAN on this structure, and so is taken not to change HSE06's."], "on_the_method": {"known_error": "In our tests on 19 crystals other than halides to which it gave over 6 eV, HSE06 missed the measured gap, mostly an edge of absorption, by 0.65 eV on average, and was usually too narrow."}}, "run_times": {"this_property": ["HSE06 single point with band energies (54 atoms, 12 k-points, bands at 4 k-points): 52 s on 16 vCPUs (AMD EPYC).", "r²SCAN single point (54 atoms, 24 k-points): 36 s on 4 vCPUs (AMD EPYC).", "r²SCAN single point (54 atoms, 90 k-points): 17 s on 16 vCPUs (AMD EPYC).", "r²SCAN single point with band energies, 2 runs (54 atoms, 24 k-points): 16 s (bands at 4 k-points) and 43 s (bands at 58 k-points) on 16 vCPUs (AMD EPYC).", "r²SCAN+SOC single point with band energies (54 atoms, 24 k-points, with a search for the band edges over many further k-points): 2.7 min on 16 vCPUs (AMD EPYC).", "Together these used 80 vCPU-minutes.", "Of these, the runs added for a study of the band edges with spin–orbit coupling (methods run: r²SCAN, r²SCAN+SOC) used 66 vCPU-minutes.", "A calculation may also rest on runs that weren't added for it."]}}